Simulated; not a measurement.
{"formula": "Pb2MgWO6", "space_group": "Fm-3m", "property": "elastic stiffness", "method": {"name": "r²SCAN, from the stresses under strains of about 1% with the atoms relaxed, at 0 K", "program": "dft", "known_error": "In our tests of r²SCAN on semiconductors and insulators without moments, the bulk modulus was typically 6% from the measured one (167 crystals), and the shear modulus 4%, mostly too high (57)."}, "notes": ["The constants are the independent ones, in Voigt's notation.", "The first three moduli are a polycrystal's, as Hill's means of Reuss's and Voigt's bounds, and they give the sound speeds and the Debye temperature. The hydrostatic bulk modulus is a single crystal's, in the limit of zero pressure. The minimum conductivity is Cahill's estimate of what vibrations alone would carry in the same solid fully disordered, at high temperature, and isn't the crystal's.", "An elastically stable crystal can still have unstable vibrations.", "The values leave out spin–orbit coupling.", "The remaining notes are on the crystal's structure and ground state.", "A real form can lie above another if it is made at high pressure or temperature. DFT can also misrank two forms, as r²SCAN puts rutile above anatase, and hcp Co above bcc.", "The gap in r²SCAN is typically 20 to 30% too narrow, by our tests."], "structure": {"cell": {"a": 7.971}, "sites": [["Pb", "8c", 0.25, 0.25, 0.25], ["Mg", "4a", 0, 0, 0], ["W", "4b", 0.5, 0.5, 0.5], ["O", "24e", 0.2591, 0, 0]], "relaxed_in": "r²SCAN", "starting_structure": "a calculated one from the Materials Project"}, "values": {"bulk_modulus_GPa": 147, "shear_modulus_GPa": 71.9, "young_modulus_GPa": 185, "poisson_ratio": 0.29, "elastically_stable": true, "elastic_constants_GPa": {"C11": 237, "C12": 102, "C44": 74.9}, "density_g_per_cm3": 9.42, "hydrostatic_bulk_modulus_GPa": 147, "bulk_modulus_bounds_GPa": [147, 147], "shear_modulus_bounds_GPa": [71.8, 72.0], "universal_anisotropy_index": 0.01, "bulk_over_shear_modulus": 2.04, "young_moduli_along_x_y_z_GPa": [176, 176, 176], "linear_compressibilities_along_x_y_z_per_TPa": [2.27, 2.27, 2.27], "longitudinal_sound_speed_km_per_s": 5.08, "transverse_sound_speed_km_per_s": 2.76, "mean_sound_speed_km_per_s": 3.08, "debye_temperature_K": 394, "minimum_lattice_thermal_conductivity_W_per_m_K": 1.1}, "measured": ["Measured on Pb2MgWO6 (C2221): density 9190 kg/m³."], "ground_state": {"method": "r²SCAN", "program": "dft", "energy_above_hull_meV_per_atom": 16, "magnetic_order": "none"}, "notes_on_the_results": {"notes": ["The remaining notes are on the crystal's structure and ground state.", "The crystal lies 16 meV per atom above another structure of this formula, a measured one (COD 1001662) in space group Pnma."]}, "run_times": {"this_property": ["r²SCAN relaxation in a fixed cell for the elastic constants, 3 runs (10 atoms, 5×5×5 k-mesh): from 3 s (1 step) to 29 s (5 steps) on 4 vCPUs (Intel Xeon), summing to 45 s."]}}